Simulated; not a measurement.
{"formula": "SrMgBi2", "space_group": "I4/mmm", "property": "orbital make-up of the electronic states", "method": {"name": "r²SCAN+rVV10, with Löwdin's projections of the states", "program": "our DFT code", "known_error": "In our tests on 61 crystals, our DFT code and VASP agreed within 0.05 eV on a centre and 1 point on a share nine times in ten, but another choice of orbitals often changes a share by 10 to 60% of itself, and typically moves a centre by 0.1 eV, or by 0.3 for an early metal's d and 0.7 for a metal's p."}, "notes": ["Our DFT code projects the states on free atoms' orbitals, made orthogonal by Löwdin's method, and our own script averages over energy, so counts and shares are approximate.", "A shell's centre is the mean energy of the middle 80% of its filled states, over all its element's atoms, and its marks are the means around their 10% and 90% points. Its count includes its share of the bonds, so a formally empty shell has one too.", "Energies are from the Fermi level, and states are counted down to −17 eV. A shell may have gaps between its marks, so its centre is a mean and needn't be a level. Weight in a distant band can pull a mark far out, and the centre too.", "Densities of states are of both spins, and are converged to about 5%, except beside narrow peaks and in dips. Those at the Fermi level are averaged over about 0.1 eV, so beside a steep edge they take in its tail.", "The rest of the states lies in shells that aren't named, such as most elements' outer s, or in no orbital, as between the atoms. Most metals' empty p shells aren't projected on, so their neighbours' counts and shares take in part of that weight.", "The empty d shell of Sr is projected on for the shares, and not for the counts.", "The d shell of Sr is wide enough to take in part of the neighbours' states, so its weight at the Fermi level can be too high.", "These states are calculated without spin–orbit coupling, which would split Bi 6p."], "structure": {"cell": {"a": 4.596, "c": 23.879}, "sites": [["Sr", "4e", 0, 0, 0.111], ["Mg", "4d", 0, 0.5, 0.25], ["Bi", "4c", 0, 0.5, 0], ["Bi", "4e", 0, 0, 0.3282]], "relaxed_in": "r²SCAN+rVV10", "starting_structure": "a calculated one, made by putting other elements into a structure from the Materials Project or the Crystallography Open Database and relaxing it with the learned potential PET-OMat"}, "values": {"filled_shells": {"Bi 6s": {"electrons_per_atom": 1.8, "centre_eV": -10.81, "lower_mark_eV": -11.7, "upper_mark_eV": -7.8}, "Bi 6p": {"electrons_per_atom": 4.3, "centre_eV": -2.29, "lower_mark_eV": -4.3, "upper_mark_eV": -0.9}}, "states_at_the_fermi_level_per_eV_per_atom": 0.2, "mean_states_per_eV_per_atom_in_ranges_from_the_fermi_level": {"−1.5 to 0 eV": 0.49, "−0.3 to 0 eV": 0.18, "0 to 0.3 eV": 0.11, "0 to 1.5 eV": 0.23}, "shares_at_the_fermi_level_percent": {"Bi 6p": 60, "Sr 4d": 36, "Bi 6s": 2, "the rest": 2}, "states_at_the_fermi_level_per_eV_per_atom_of_its_element": {"Sr 4d": 0.29, "Bi 6s": 0.007, "Bi 6p": 0.25}}, "ground_state": {"method": "r²SCAN+rVV10", "program": "our DFT code", "energy_above_hull_meV_per_atom": 12, "magnetic_order": "none"}, "notes_on_the_results": {"notes": ["Within 1.5 eV of the Fermi level the density of states, per eV and atom and averaged over about 0.1 eV, is highest (1.00) at −1.45 eV. Within 1.5 eV of the Fermi level it is lowest (0.11) at +0.10 eV."]}, "run_times": {"this_property": ["Our DFT code, r²SCAN+rVV10 single point with density of states, 2 runs (8 atoms, 8×8×8 k-mesh, 15×15×15 k-mesh for the density of states): 24 to 32 s each on 16 vCPUs (AMD EPYC).", "Of these, the runs added for the analysis of the shells (methods run: r²SCAN+rVV10) used 6.4 vCPU-minutes.", "Of these, the runs added for the analysis of the Fermi level (methods run: r²SCAN+rVV10) used 8.5 vCPU-minutes.", "A calculation may also rest on runs that weren't added for it."]}}